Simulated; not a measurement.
{"formula": "Lu(SeO3)F", "space_group": "P2_1/m", "property": "point defect", "of": {"defect": "interstitial H"}, "method": {"name": "HSE06 supercell at one k-point, with the atoms held where r²SCAN left them after a search in PBEsol, and corrected for its size", "program": "VASP 6.6.1, with our DFT code for the band gap and the permittivities, and pydefect 0.10.1 for the correction"}, "notes": ["Charges from +1 to −1 were calculated, in a supercell of 48 atoms whose images lie 9.5 Å apart. There, at one mean-value k-point, away from Γ, VASP relaxed eleven defect structures with PBEsol, and then, with r²SCAN, the best at each charge that the defect held. A relaxation stops, often at its first step in the second functional, once it is predicted to gain under 4 meV more in the first or 8 meV in the second, and that gain is counted. One that runs out of steps may have up to 50 meV left. The size correction (after Kumagai and Oba) uses a static permittivity of 4.9 to 10.1 by axis.", "Only its likeliest places were calculated, so a lower one may have been missed. Only the nearest neighbours are listed, so longer bonds may be left out.", "The remaining notes are on the crystal's structure and ground state.", "The gap in r²SCAN is typically 20 to 30% too narrow, by our tests."], "caution": "Some of these results are doubtful; see the notes after them.", "structure": {"cell": {"a": 4.304, "b": 6.89, "c": 6.485, "beta": 95.08}, "sites": [["Lu", "2e", 0.0382, 0.25, 0.129], ["Se", "2e", 0.8181, 0.25, 0.6472], ["O", "2e", 0.0809, 0.25, 0.4732], ["O", "4f", 0.0499, 0.5725, 0.1796], ["F", "2e", 0.5372, 0.25, 0.1368]], "relaxed_in": "r²SCAN", "starting_structure": "a calculated one from the Materials Project"}, "values": {"host_band_gap_eV": 5.41, "stable_charges": [1, 0, -1], "transition_levels": [{"charges": "+1/0", "above_valence_band_eV": 2.96, "below_conduction_band_eV": 2.45}, {"charges": "0/-1", "above_valence_band_eV": 3.24, "below_conduction_band_eV": 2.18}]}, "ground_state": {"method": "r²SCAN", "program": "our DFT code", "energy_above_hull_meV_per_atom": 2, "magnetic_order": "none"}, "notes_on_the_results": {"notes": ["VASP then ran HSE06 on four of the defect's structures and on the perfect cell, with the atoms held. Those are the states that were stable in r²SCAN or might become so, and the hybrid hasn't tested any other charge. The valence-band top is the perfect cell's highest level, moved by r²SCAN's step from its k-point to the true top, and the gap of 5.4 eV is HSE06's by our DFT code.", "As the Fermi level rises through the gap, the defect's charge goes from +1 to 0, then −1. (+1/0) lies 2.96 eV above the valence-band top and 2.45 eV below the conduction-band bottom. (0/−1) lies 3.24 eV above the valence-band top and 2.18 eV below the conduction-band bottom.", "Counting from the valence-band top, the study from r²SCAN's energies, in the same gap, has (+1/0) at 2.78 eV; (0/−1) at 3.16 eV.", "At a charge of +1, it has 1 O at 0.99 Å, and one O atom has moved 0.9 Å towards it. At a charge of 0, with one unpaired electron and 61% of the atoms' spin on one Se, it has 1 O at 0.97 Å, and one O atom has moved 0.7 Å towards it. At a charge of −1, it has 1 O at 0.99 Å, and one Se atom has moved 0.9 Å away from it.", "In r²SCAN the lowest state at a charge of −1 came from the proton's own structure, and lies 0.87 eV below the best from the other starting structures. From +1 to that state the H stays bonded to O, and one Se–O bond lengthens from 1.86 to 2.89 Å.", "HSE06 often makes so wide a gap too narrow, by a few tenths of an eV or, in the widest, by over 2 eV, so levels may lie further from one edge or both than is given, and one just inside the true gap may be missed.", "Another form of this crystal is 1 meV per atom lower, so this one may be unstable to a distortion that this supercell can't hold."], "on_the_method": {"known_error": "This sort of defect wasn't checked systematically, but donors' levels deeper than 0.1 eV were 0.3 eV from measured ones on average, and anion vacancies' 0.5 eV."}}, "run_times": {"this_property": ["Our DFT code, r²SCAN single point (12 atoms, 48 k-points): 7 s on 4 vCPUs (AMD EPYC).", "Our DFT code, HSE06 single point with band energies (12 atoms, 36 k-points, bands at 2 k-points): 46 s on 16 vCPUs (Intel Xeon).", "Our DFT code, r²SCAN single point with band energies (12 atoms, 112 k-points, bands at 4 k-points): 7 s on 4 vCPUs (AMD EPYC).", "Our DFT code, r²SCAN DFPT Γ-point phonons, permittivity and Born charges with their ground state (12 atoms, 48 k-points, further k-points of its own for the field's response): 30 s on 16 vCPUs (AMD EPYC).", "pydefect, finite-size charge corrections, 15 runs: 2 to 3 s each on 4 vCPUs (AMD EPYC), summing to 35 s.", "Its runs, timed or not, include those on the perfect crystal, and the semilocal search for the defect's structures."]}}